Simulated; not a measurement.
{"formula": "C15H13NO2", "space_group": "P-1", "property": "orbital make-up of the electronic states", "method": {"name": "r²SCAN+rVV10, with Löwdin's projections of the states", "program": "our DFT code", "known_error": "In our tests on 61 crystals, our DFT code and VASP agreed within 0.05 eV on a centre and 1 point on a share nine times in ten, but another choice of orbitals often changes a share by 10 to 60% of itself, and typically moves a centre by 0.1 eV, or by 0.3 for an early metal's d and 0.7 for a metal's p."}, "notes": ["Our DFT code projects the states on free atoms' orbitals, made orthogonal by Löwdin's method, and our own script averages over energy, so counts and shares are approximate.", "A shell's centre is the mean energy of the middle 80% of its filled states, over all its element's atoms, and its marks are the means around their 10% and 90% points. Its count includes its share of the bonds, so a formally empty shell has one too.", "What a shell has below the lowest energy that is counted, as in the 2s bands of N, O and F, is left out, so its count can be short.", "Energies are from the valence-band top, and states are counted down to −12 eV. A shell may have gaps between its marks, so its centre is a mean and needn't be a level. Weight in a distant band can pull a mark far out, and the centre too.", "The shares of the highest filled and the lowest empty state are means over any states that are degenerate with them. Those within 0.3 eV can differ, since a flatter band nearby can outweigh that state.", "The rest of the states lies in shells that aren't named, such as most elements' outer s, or in no orbital, as between the atoms."], "caution": "The crystal's structure or ground state is in some doubt; see the notes after the results.", "values": {"filled_shells": {"C 2p": {"electrons_per_atom": 2.8, "centre_eV": -4.9, "lower_mark_eV": -9.4, "upper_mark_eV": -1.4}, "H 1s": {"electrons_per_atom": 0.7, "centre_eV": -5.78, "lower_mark_eV": -10.0, "upper_mark_eV": -3.3}, "O 2p": {"electrons_per_atom": 4.4, "centre_eV": -3.91, "lower_mark_eV": -8.7, "upper_mark_eV": -1.7}, "N 2p": {"electrons_per_atom": 1.8, "centre_eV": -8.32, "lower_mark_eV": -9.0, "upper_mark_eV": -6.7}}, "shares_within_0.3_eV_of_the_valence_band_top_percent": {"C 2p": 93, "O 2p": 4, "H 1s": 2, "N 2p": 1, "the rest": 1}, "shares_within_0.3_eV_of_the_conduction_band_bottom_percent": {"C 2p": 44, "O 2p": 34, "N 2p": 19, "H 1s": 1, "the rest": 3}, "shares_of_the_highest_filled_state_percent": {"C 2p": 96, "H 1s": 3, "the rest": 1}, "shares_of_the_lowest_empty_state_percent": {"C 2p": 46, "O 2p": 33, "N 2p": 18, "the rest": 3}}, "structure": {"cell": {"a": 6.922, "b": 7.393, "c": 12.025, "alpha": 98.32, "beta": 99.36, "gamma": 110.57}, "sites": [["C", "2i", 0.0086, 0.1884, 0.2042], ["C", "2i", 0.0008, 0.9812, 0.7561], ["C", "2i", 0.076, 0.0274, 0.36], ["C", "2i", 0.0914, 0.3679, 0.2829], ["C", "2i", 0.1613, 0.2075, 0.437], ["C", "2i", 0.1694, 0.3823, 0.4008], ["C", "2i", 0.2543, 0.5742, 0.4791], ["C", "2i", 0.316, 0.6494, 0.0691], ["C", "2i", 0.3288, 0.6093, 0.5943], ["C", "2i", 0.4091, 0.8407, 0.157], ["C", "2i", 0.4162, 0.7986, 0.6753], ["C", "2i", 0.4148, 0.0178, 0.1272], ["C", "2i", 0.4247, 0.9772, 0.6449], ["C", "2i", 0.4913, 0.8473, 0.2727], ["C", "2i", 0.4979, 0.8055, 0.7911], ["H", "2i", 0.0481, 0.822, 0.8867], ["H", "2i", 0.0931, 0.5004, 0.2538], ["H", "2i", 0.0678, 0.8924, 0.3873], ["H", "2i", 0.1544, 0.5625, 0.0746], ["H", "2i", 0.2238, 0.2136, 0.5267], ["H", "2i", 0.2553, 0.6968, 0.4388], ["H", "2i", 0.3076, 0.673, -0.0187], ["H", "2i", 0.3249, 0.4852, 0.634], ["H", "2i", 0.3498, 0.0177, 0.0388], ["H", "2i", 0.3626, 0.9778, 0.5562], ["H", "2i", 0.4075, 0.5572, 0.0819], ["H", "2i", 0.4925, 0.6691, 0.8166], ["H", "2i", 0.4898, 0.7112, 0.2973], ["O", "2i", 0.1238, 0.3217, 0.796], ["O", "2i", 0.1421, 0.1767, 0.9396], ["N", "2i", 0.0942, 0.1715, 0.8358]], "relaxed_in": "r²SCAN+rVV10", "starting_structure": "a measured one from the Crystallography Open Database"}, "ground_state": {"method": "r²SCAN+rVV10", "program": "our DFT code", "energy_above_hull_meV_per_atom": 277, "magnetic_order": "none"}, "notes_on_the_results": {"notes": ["The remaining notes are on the crystal's structure and ground state.", "Its volume ends 8% smaller than in the measured structure from which it began. The calculation leaves out thermal and zero-point expansion.", "In our tests on crystals of molecules, so narrow a gap in r²SCAN+rVV10 was typically 25 to 40% narrower than HSE06's, which may itself be too narrow."]}, "run_times": {"this_property": ["Our DFT code, r²SCAN+rVV10 single point with density of states (62 atoms, 48 k-points, 360-point k-mesh for the density of states): 3.5 min on 16 vCPUs (Intel Xeon)."]}}